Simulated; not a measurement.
{"formula": "Ga3AlSb4", "space_group": "P-43m", "property": "Seebeck coefficient against doping and temperature", "of": {"carriers": "holes"}, "method": {"name": "Boltzmann equation at a constant relaxation time, on r²SCAN's bands with spin–orbit coupling and without rVV10", "program": "The DFT code and BoltzTraP2 26.3.1", "known_error": "In our tests on 18 doped crystals with gaps under 1 eV in r²SCAN, it missed 76 measured coefficients by 24 μV/K in the median, and nine in ten by under 100."}, "notes": ["BoltzTraP2 interpolated the bands from 147 k-points that symmetry leaves distinct, and misses further points near the edges by about 1 meV.", "The undoped values hang on the gap, and the coefficient above all on the assumption that electrons and holes have the same relaxation time. At 300 K they hold only for a perfect crystal, since a real one's defects can outnumber so few carriers.", "Each mass is that of one parabolic band with as many holes and the same conductivity or Seebeck coefficient. Those are of the holes alone, and count the undoped crystal's own among them.", "While one sign of carrier conducts, the coefficient depends on how the relaxation time changes with energy, and not on its length. The second set of values has scattering in proportion to the density of states, which in doped crystals missed measurements by more, nearly always falling short, and sometimes had the wrong sign.", "Doping only moves the Fermi level in the static crystal's bands, which is crude at 10²¹ per cm³. Phonon drag and polarons are left out, and whether the crystal can be so doped or so heated isn't calculated.", "The remaining notes are on the crystal's structure and ground state.", "Without spin–orbit coupling, a narrow gap in r²SCAN+rVV10 of a compound of Sb, Te, Hg or Tl can be too wide as well as too narrow.", "With spin–orbit coupling a gap in r²SCAN+rVV10 is usually too narrow, so it needn't be nearer the real one than the gap without."], "caution": "Some of these results are doubtful; see the notes after them.", "structure": {"cell": {"a": 6.119}, "sites": [["Ga", "3c", 0, 0.5, 0.5], ["Al", "1a", 0, 0, 0], ["Sb", "4e", 0.2507, 0.2507, 0.2507]], "relaxed_in": "r²SCAN+rVV10", "starting_structure": "an ordered model of a disordered alloy, made by putting other elements into a structure from the Materials Project or the Crystallography Open Database and relaxing it with the learned potential PET-OMat"}, "values": {"net_doping_per_cm3": [1e+18, 1e+19, 1e+20, 1e+21], "seebeck_coefficient_microvolt_per_K": {"300 K": [395, 207, 71, null], "600 K": [457, 300, 134, null], "900 K": [-10, 327, 185, 76]}, "seebeck_coefficient_with_scattering_by_density_of_states_microvolt_per_K": {"300 K": [338, 156, 35, null], "600 K": [383, 237, 77, null], "900 K": [-68, 248, 115, 22]}, "conductivity_over_relaxation_time_1e18_per_ohm_m_s": {"300 K": [0.091, 0.9, 8.0, null], "600 K": [0.088, 0.83, 7.7, null], "900 K": [0.3, 0.81, 7.3, 58]}, "undoped_seebeck_coefficient_microvolt_per_K": {"300 K": -308, "600 K": -198, "900 K": -156}, "undoped_seebeck_coefficient_with_scattering_by_density_of_states_microvolt_per_K": {"300 K": -450, "600 K": -255, "900 K": -177}, "undoped_conductivity_over_relaxation_time_1e18_per_ohm_m_s": {"300 K": 6.1e-05, "600 K": 0.031, "900 K": 0.32}, "undoped_carriers_of_each_sign_per_cm3": {"300 K": 240000000000000.0, "600 K": 1.2e+17, "900 K": 1.4e+18}, "fermi_level_below_the_valence_band_top_eV": {"300 K": [-0.05, 0.02, 0.15, null], "600 K": [-0.16, -0.04, 0.13, null], "900 K": [-0.25, -0.12, 0.1, 0.49]}, "conductivity_mass_in_electron_masses": {"300 K": [0.31, 0.31, 0.35, null], "600 K": [0.34, 0.34, 0.37, null], "900 K": [0.36, 0.36, 0.39, 0.49]}, "seebeck_mass_in_electron_masses": {"300 K": [0.47, 0.47, 0.53, null], "600 K": [0.51, 0.51, 0.56, null], "900 K": [0.56, 0.56, 0.61, 0.88]}, "highest_power_factor_over_relaxation_time_1e10_W_per_m_K2_s": {"300 K": 4.4, "600 K": 15, "900 K": 33}, "doping_at_that_power_factor_per_cm3": {"300 K": 3e+19, "600 K": 5e+20, "900 K": 1e+21}, "seebeck_coefficient_at_that_power_factor_microvolt_per_K": {"300 K": 129, "600 K": 67, "900 K": 76}, "with_a_coefficient_of_at_least_100_microvolt_per_K": {"highest_power_factor_over_relaxation_time_1e10_W_per_m_K2_s": {"600 K": 14, "900 K": 32}, "doping_at_that_power_factor_per_cm3": {"600 K": 2e+20, "900 K": 5e+20}, "seebeck_coefficient_at_that_power_factor_microvolt_per_K": {"600 K": 102, "900 K": 101}}, "gap_of_these_bands_eV": 0.53}, "ground_state": {"method": "r²SCAN+rVV10", "program": "dft", "energy_above_hull_meV_per_atom": 2, "magnetic_order": "none"}, "notes_on_the_results": {"notes": ["The undoped crystal's own electrons and holes change the coefficient by 10 μV/K or more up to 10¹⁸ per cm³ at 600 K and up to 10¹⁹ at 900 K, and the second set's often at heavier doping and lower temperature too. Those values, of which some even have their sign reversed, hang on the gap, and on giving electrons and holes the same relaxation time. r²SCAN usually makes a gap too narrow. HSE06 gives these bands a gap of 0.83 eV.", "The bands have a gap of 0.53 eV, against a gap of 0.75 eV without spin–orbit coupling.", "Within 0.3 eV of their top, the valence bands have maxima at Γ (one valley, shared by 2 bands).", "A null Seebeck coefficient at one doping is where the Fermi level would lie over 0.5 eV beyond the gap, which wasn't calculated.", "The highest power factor is sought among the dopings of 10¹⁷ to 10²¹ per cm³ that give the coefficient the carriers' own sign, and leave the Fermi level within 0.5 eV of the gap. At 900 K it is still rising at one of those limits. At 600 and 900 K its coefficient is under 100 μV/K in size, so the carriers' own conduction of heat would leave a poor thermoelectric."]}, "run_times": {"this_property": ["r²SCAN single point, 2 runs (8 atoms): 6 s (54 k-points) and 10 s (256 k-points) on 4 vCPUs (AMD EPYC).", "r²SCAN single point with band energies, 2 runs (8 atoms, 5×5×5 k-mesh): 9 s (bands at 10 k-points) and 12 s (bands at 36 k-points) on 4 vCPUs (AMD EPYC).", "r²SCAN+SOC single point with band energies, 4 runs (8 atoms, 5×5×5 k-mesh): from 10 s (bands at 35 k-points) to 20 s (bands at 58 k-points) on 16 vCPUs (AMD EPYC), summing to 62 s.", "BoltzTraP2, band interpolation and Boltzmann transport (8 atoms, 22 bands, 147 irreducible k-points): 13 s on 4 vCPUs (AMD EPYC).", "BoltzTraP2, band interpolation and search for valleys (8 atoms, 22 bands, 147 irreducible k-points): 9 s on 4 vCPUs (AMD EPYC).", "Together these used 20 vCPU-minutes."]}}